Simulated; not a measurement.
{"what": "Modifying a surface, as before an etch: added H, on bare Mo(110)", "coverage": "1 H atom in the cell, which is 1.2 per nm², or 1/12 for each (1×1) cell of the unreconstructed face", "series": "The coverage changes, through 1, 3, 4, 6, 9, 12, 18 and 24 in the cell.", "method": "Plane-wave PAW DFT in our DFT code, with a smooth cutoff centred on 570 eV, a shifted 4×4 mesh, a dipole correction, and Gaussian smearing of 0.2 eV, extrapolated to zero. Slabs and gases were relaxed in r²SCAN+rVV10. RPBE and rev-vdW-DF2 are single points on the r²SCAN+rVV10 structures and lattice, and of those only rev-vdW-DF2 has dispersion. The cell keeps the untreated lattice, so a modified layer can be strained. Energies have no zero-point, thermal or spin–orbit terms, and none is a barrier. Each slab's energy had a search for lower electronic states, spin-polarised ones included. Each gas is the lowest of a few shapes, in each functional's own lowest spin, which needn't be the measured ground state.", "starting_surface": "Mo₆₀, over 83.9 Å². The slab was cut from the bulk crystal, with 5 atomic layers. The lowest 2 are held at the bulk's places.", "search": "Basin hopping with short anneals, on the learned potentials PET-MAD-XS and PET-MAD-S (1.6), which have no spin, tried 6,210 structures, with the added atoms on the surface, in its bonds and beneath it. The lowest structures with other added elements were also tried here, first on a learned potential. The surface's own atoms could move, but none was added or lost. A structure didn't count if a molecule had come off (but for a hydride that hydrogen bonds hold), if two like added atoms had bonded, if one lay among the held atoms, or if it stood over 6 Å above the starting top. DFT calculated 2 of them and relaxed 1, with PET-MAD-S choosing the optimiser's steps. DFT ranked them without spin, apart from the few that had a search for lower states. The lowest in this cell needn't be the real surface's form, nor one that it can reach.", "known_errors": "This kind's check against measurements passed for structures, and missed for energies and levels. In r²SCAN+rVV10, 25 bond lengths of adatoms on metals, Si and Ge were off by a mean 1.3% (0.03 Å), and the commonest site was right in all 30 layers, though for I on Ni(100) the lowest structure was a rebuilt one, and not the measured overlayer. It overbound H, O, Cl and I on metals by a mean 12% of the bond to the free atom (0.41 eV in 14 cases, against a mark of 8%), and by 28% in the four with a halogen. On those 14, rev-vdW-DF2 erred by 12% and RPBE by 5%. They take the lowest calculated coverage, which can be below the measured one. In r²SCAN+rVV10, eight changes of a work function, ionisation energy or electron affinity were off by a mean 38% (0.51 eV, against a mark of 25%), and 11 of 12 measured signs were right. The largest error was 87% (2.6 eV), for O on diamond, where the search found a rebuilt layer that the real surface needn't have. Against nine measured enthalpies of reactions among main-group gases, the bare electronic energies were off by a mean 2% (0.16 eV) in r²SCAN+rVV10, 8% in RPBE, 5% in rev-vdW-DF2 and 2% in HSE06. Against four of tungsten's fluorides, which also lack spin–orbit coupling, r²SCAN+rVV10 overbound by a mean 7% (0.9 eV). Removal energies haven't been checked against measurements, and aren't etch rates. They can jump by several eV between coverages, with how well the hole heals. Of about 1,600 whose remaining atoms another calculation also reached, a fifth were over 10% lower with the rest in its lowest known form. RPBE's removal energies can be far below the others'. In one test each on Si, TiN and HfO₂, relaxing the slabs in RPBE at its own volume raised them by 1, 5 and 19% (up to 0.65 eV), which closed under a fifth of that difference. A second search, twice as hard and from another seed, ended over 0.05 eV a cell above or below the first in 3 of 78 plain overlayers, and in 33 of 76 rebuilt layers. Those 33 differed by a median 3% of the mean reaction energy (0.04 eV), and four by over 10%. On the same structures and one k-point, VASP differed from our DFT code by a mean 0.7% in both 173 reaction energies (0.01 eV) and 100 removal energies (0.03 eV). We relaxed two coverages of F on this face again in r²SCAN+rVV10, on a slab with two more free layers. That moved their mean energies from F₂ by under 1%, and their changes of the work function by at most 0.07 eV (3%).", "lowest_structure_in_r²SCAN+rVV10": "The added atoms lie on the surface, and break none of its back bonds.", "reaction_energies_eV (negative is downhill)": [{"reaction": "1/2 H₂(g) → H(surface)", "mean_from_the_starting_surface": {"r²SCAN+rVV10": -0.8, "RPBE": -0.58, "rev-vdW-DF2": -0.7}, "methods_on_its_sign": "they agree"}, {"reaction": "H(g) → H(surface)", "mean_from_the_starting_surface": {"r²SCAN+rVV10": -3.14, "RPBE": -2.87, "rev-vdW-DF2": -3.13}, "methods_on_its_sign": "they agree"}], "taking_off_an_atom": {"about": "The energy to take one atom of the surface into the gas, alone or with ligands from within 5 Å. PET-MAD-S ranked up to 12 unlike atoms that have enough within that reach, mostly with only their own and the nearest others, and DFT relaxed what the easiest of those left behind. That had no further search, so each value is an upper bound on its reaction's energy in this cell. A lone atom was taken from a modified site. Bonds and moves are net changes, since a like atom can drop into the hole. Only these products were tried.", "from_this_surface": [{"leaves_as": "Mo(g)", "its_unpaired_electrons_in_r²SCAN+rVV10": 6, "energy_eV": {"r²SCAN+rVV10": 7.51, "RPBE": 6.98, "rev-vdW-DF2": 8.15}, "methods_on_the_sign": "they agree", "bonds_cut": {"Mo–Mo": 6, "Mo–H": 1}, "net_bonds_gained_by_the_rest": {"Mo–H": 1}, "atoms_tried": 2, "largest_move_of_the_rest_Å": 1.25}], "from_the_starting_surface": [{"leaves_as": "Mo(g)", "its_unpaired_electrons_in_r²SCAN+rVV10": 6, "energy_eV": {"r²SCAN+rVV10": 7.62, "RPBE": 7.07, "rev-vdW-DF2": 8.24}, "methods_on_the_sign": "they agree", "bonds_cut": {"Mo–Mo": 6}, "atoms_tried": 1, "largest_move_of_the_rest_Å": 0.08}]}, "the_modified_layer": {"about": "All in r²SCAN+rVV10, as means over each group. For the surface's own atoms, two numbers are the values before and after the modification. Bonds are judged by distance. A back bond joins two of the starting surface's atoms, other than H and terminal groups, and counts as broken once it's 25% longer or another atom has gone into it. ICOHP (more negative for a stronger covalent bond, and not a bond energy) and the bond order ICOBI come from our DFT code's own, still provisional projection, and compare only between bonds of the same elements. Bader's charges are left out where their basins are in doubt. Löwdin's depend on the projection, and show only trends.", "added_atoms": [{"atoms": "1 H, bonded to 3 Mo", "height_over_those_Å": 1.1, "Bader_charge_e": -0.5, "Löwdin_charge_e": -0.23, "H–Mo": {"length_Å": 1.996, "range_Å": [1.93, 2.03], "ICOHP_eV": -1.59, "ICOBI": 0.23}}], "lowest_and_highest_added_atom_over_the_starting_top_Å": [1.12, 1.12], "mean_distance_to_the_nearest_like_added_atom_Å": {"H": 8.89}, "the_surface's_atoms": [{"atoms": "3 Mo, bonded to 1 H of the added atoms", "rise_Å": 0.03, "Bader_charge_e": [-0.07, 0.09], "change_of_Löwdin_charge_e": 0.07, "back_bonds_an_atom": {"before": 6.0, "kept": 6.0}, "kept_back_bonds": {"to": "Mo", "length_Å": [2.695, 2.708], "ICOHP_eV": [-2.27, -2.16], "ICOBI": [0.627, 0.594]}}], "broken_back_bonds_in_the_cell": 0}, "levels_eV": {"work_function_before_and_after": {"r²SCAN+rVV10": [4.66, 4.67], "RPBE": [4.38, 4.4], "rev-vdW-DF2": [4.78, 4.79]}, "its_change": {"r²SCAN+rVV10": 0.01, "RPBE": 0.02, "rev-vdW-DF2": 0.01}}, "other_structures": {"others_that_r²SCAN+rVV10_relaxed_to_within_0.01_to_0.2_eV_a_cell": 0}, "structure": {"about": "Relaxed in r²SCAN+rVV10, in Cartesian Å, and without its 36 deepest atoms.", "cell": [[10.428, 0.0, 0.0], [-3.792, 8.044, 0.0], [0.0, 0.0, 28.0]], "added": ["H 3.51 7.30 11.93"], "others": ["Mo 5.22 7.35 10.83", "Mo 2.39 6.02 10.83", "Mo 6.63 0.69 10.82", "Mo 4.27 2.00 10.82", "Mo 7.12 3.35 10.82", "Mo 7.58 6.04 10.81", "Mo 1.90 3.36 10.81", "Mo 4.76 4.65 10.80", "Mo 1.41 0.66 10.80", "Mo -0.46 4.70 10.80", "Mo 0.00 7.38 10.80", "Mo -0.95 2.02 10.80", "Mo 3.79 6.70 8.69", "Mo 5.21 0.00 8.69", "Mo 8.06 1.34 8.69", "Mo 3.32 4.02 8.68", "Mo 6.17 5.36 8.68", "Mo 0.47 2.68 8.68", "Mo -1.42 6.70 8.68", "Mo -3.78 8.04 8.68", "Mo 0.95 5.35 8.68", "Mo 2.84 1.34 8.68", "Mo -1.90 4.02 8.68", "Mo 5.69 2.69 8.67"]}, "run_times": ["r²SCAN+rVV10 relaxation of the starting surface in our DFT code, with other functionals' single points (60 atoms): 2,404 s on 16 vCPUs (AMD EPYC).", "r²SCAN+rVV10 relaxations of a gas in our DFT code, with other functionals' single points, 3 runs (1 to 2 atoms): 29 to 924 s each on 8 vCPUs (AMD EPYC).", "relaxations with the treatment undone, on the learned potential PET-MAD-S (1.6): 27 s on 32 vCPUs (AMD EPYC).", "r²SCAN+rVV10 relaxations of the surfaces that products leave behind, in our DFT code, with other functionals' single points, 2 runs (59 to 60 atoms): 1,392 to 1,418 s each on 32 vCPUs (AMD EPYC).", "basin hopping on the learned potentials PET-MAD-XS and PET-MAD-S (1.6), 2 runs (61 atoms): 461 to 663 s each on 16 vCPUs (AMD EPYC).", "r²SCAN+rVV10 relaxations of a coverage's candidates in our DFT code, with other functionals' single points (61 atoms): 1,325 s on 32 vCPUs (AMD EPYC).", "relaxations with a learned potential, and not DFT (61 atoms): 1 s on one shared H100."]}